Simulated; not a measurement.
{"formula": "Tm2AlSi2", "space_group": "Immm", "property": "phonon-limited electrical resistivity", "method": {"name": "Harmonic phonons and their coupling to the electrons by linear response in r²SCAN, without spin–orbit coupling, and then the Boltzmann equation, whose result our own script scales to the converged plasma energy", "program": "our DFT code", "known_error": "In our tests it gave 0.35 to 1.6 times the measured resistivities of 37 compounds, and typically 0.85 times, but no crystal in those tests has 4f moments."}, "notes": ["The mesh of phonons stands for a supercell 12 Å wide. The electrons' smearing of 0.4 eV, with which the phonons were calculated, can hide a weak charge-density wave. For the sums over the Fermi surface, the phonons and their coupling were interpolated onto a much denser mesh.", "The resistivity that is given without an axis is the inverse of the conductivity's mean over directions, the mean free path is a mean too, and the plasma energy a root mean square.", "The 4f moments of Tm, which would scatter the carriers too, are left out.", "In our tests on 20 superconductors, λ in r²SCAN was typically 1.5 times the value inferred from experiment.", "The remaining notes are on the crystal's structure and ground state.", "Tm is calculated as trivalent, with its 4f electrons held in the core, so their moment and levels are left out. Its PAW file is pslibrary's, regenerated with an added f projector that was set by agreement with VASP."], "caution": "Some of these results are doubtful; see the notes after them.", "structure": {"cell": {"a": 4.026, "b": 5.65, "c": 8.534}, "sites": [["Tm", "4i", 0, 0, 0.2893], ["Al", "2b", 0, 0.5, 0.5], ["Si", "4g", 0, 0.2893, 0]], "relaxed_in": "r²SCAN", "starting_structure": "a measured one from the Crystallography Open Database"}, "values": {"resistivity_300K_microohm_cm": 24, "resistivity_by_axis_300K_microohm_cm": {"a": 29, "b": 16, "c": 41}, "resistivity_rise_300K_percent_per_K": 0.39, "resistivity_77K_microohm_cm": 2.9, "resistivity_of_8nm_wire_along_best_of_three_axes_300K_microohm_cm": 24, "current_weighted_mean_free_path_300K_nm": 7.4, "drude_lifetime_300K_fs": 11, "electronic_thermal_conductivity_by_wiedemann_franz_300K_W_per_m_K": 30, "plasma_energy_eV": 4.3, "plasma_energy_by_axis_eV": {"a": 3.9, "b": 5.5, "c": 3.2}, "root_mean_square_fermi_speed_1e6_m_per_s": 0.52, "states_of_both_spins_at_fermi_level_per_eV_per_atom": 0.51, "electron_phonon_coupling_lambda": 0.46, "transport_electron_phonon_coupling": 0.46, "phonon_energy_below_which_half_of_the_transport_coupling_lies_meV": 23, "phonon_energy_below_which_half_of_the_resistivity_at_77K_lies_meV": 14}, "ground_state": {"method": "r²SCAN", "program": "our DFT code", "energy_above_hull_meV_per_atom": 0, "magnetic_order_without_4f_moments": "none"}, "notes_on_the_results": {"notes": ["The density of states is averaged over much less than 0.1 eV, and a mean over that range differs from it.", "In μΩ cm, the resistivity is 1207 times the transport coupling, λ_tr, over the square of the plasma energy in eV, times 0.91 for how fully 300 K excites the phonons, and times 0.89 for the rest: the current favours the states that scatter least, and the bands change within kT of the Fermi level. The rise with temperature and the value at 77 K are by Ziman's formula, which at 77 K lay 10 to 80% above the full Boltzmann equation in our tests.", "The wire is a square one along b, the best of three directions at right angles, whose walls scatter every electron diffusely. Wires in other directions may differ: in our two tests on cubic metals, they gave up to 7% more in NiAl, and about twice as much in ReO₃.", "The mean free path isn't scaled to the converged plasma energy, and its convergence with the mesh for the Fermi surface wasn't checked. With an eighth of the points on the mesh for the Fermi surface, the resistivity comes out within 1%, and the wire's differs by under 1%. The full mesh's density of states is within 3% of the converged one. The phonons' own mesh wasn't refined. At q = (0, 0.5, 0.5) and q = (0.5, 0, 0.5) in the reciprocal axes of the cell that is given, where a distortion would double the primitive cell, the phonons are merely interpolated, so an instability there could be missed."]}, "run_times": {"this_property": ["Our DFT code, r²SCAN single point, 2 runs (5 atoms): 6 s (96 k-points) and 14 s (864 k-points) on 4 vCPUs (Intel Xeon).", "Our DFT code, r²SCAN relaxation (5 atoms, 576 k-points, 4 steps): 8 s on 16 vCPUs (Intel Xeon).", "Our DFT code, r²SCAN DFPT electron–phonon coupling with its ground state, Boltzmann resistivity and Eliashberg equations (5 atoms, 432 k-points, 16-point q-mesh, 8,192-point fine k- and q-mesh): 1.9 h on 16 vCPUs (Intel Xeon).", "Together these used 30 vCPU-hours."]}}